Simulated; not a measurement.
{"subject": "a clean grain boundary", "material": "Mo (bcc)", "boundary": "Σ41 (338)[1-10] symmetric tilt boundary", "method": "Plane-wave PAW DFT in our DFT code, at 0 K, without vibrations or spin–orbit coupling. The cell is a periodic bicrystal of 76 atoms, with two equivalent boundaries about 13 Å apart. r²SCAN relaxed its atoms (to 0.01 eV/Å, from a shaken start in place of the program's test for saddles) and its third vector, with the other two held at r²SCAN's bulk lattice. The boundary's energy is the bicrystal's excess over the perfect crystal, on the same k-points in the plane. The work of separation is the energy to part one boundary into two faces in the same repeat, so it has no plastic work and no larger reconstruction. The faces are as the cut leaves them, and may keep part of the boundary. r²SCAN relaxed the faces on a coarser mesh, and their energy is on the bicrystal's. The values in PBEsol and RPBE are single points on r²SCAN's structures, scaled evenly to each method's own bulk volume. The bicrystal's mesh has 80 k-points, a Gaussian smearing of 0.15 eV is extrapolated to none, and the smooth cutoff's middle is 450 eV in r²SCAN, 450 eV in PBEsol and 450 eV in RPBE. The search for lower electronic states was on for these energies.", "search": "Potentials only proposed the structures. 856 trials, many with annealing, varied the grains' slide and the boundary's number of atoms, in repeats of up to 2 coincidence cells. Most ran on the learned potential NEP89, and the learned potential PET-MAD ranked the best. The first two searches, which were independent, ended on the same energy. r²SCAN relaxed 4 candidates, and this is the lowest that ended soundly, or the simplest within 0.003 J/m² plus 0.7% of it. The cut is the weakest that the potential found among 62 flat and wavy ones.", "lab_check": "This sort missed its lab check, of clean boundaries in metals. The median of three of our higher-energy boundaries stood for a polycrystal. The energies were measured hot, and ours are at 0 K. Works of separation are unchecked.", "our_tests": "These are of samples from all our crystals. Of 62 boundaries searched again, about three times as long and from other seeds, 4 fell by 3 to 5% in energy and no other by over 1%. In 30, grains 1.7 times as thick changed the energy by 1.3% on average (at most 6.5%), and the excess volume by 0.03 Å (10% of its mean). Relaxing 13 again, with no symmetry and the program's own tolerances and test for saddles, left 12 within 0.5%, while one grain of the other transformed. On six, VASP's r²SCAN was within 3% of our DFT code's in the work of separation, and in the energy within 4%, or 0.003 J/m² for a twin of 0.02.", "geometry": {"relation": "The upper grain is the lower one turned by 180° about the boundary's normal.", "disorientation_deg": 55.9, "lower_grain's_directions": {"x": "[1-10]", "y": "[44-3]"}, "r²SCAN_lattice_constants_A": [3.151, 3.151, 3.151], "in_series": ["symmetric tilt about [1-10], at 55.9° (the tilt angle, which is 0° on (001))"]}, "boundary_energy_J_m2": {"r²SCAN": 1.901, "PBEsol": 1.837, "RPBE": 1.685}, "work_of_separation_J_m2": {"r²SCAN": 4.68, "PBEsol": 4.98, "RPBE": 4.04}, "agreement": "The methods agree on the sign of the boundary's energy, and span 11% of r²SCAN's value. The methods agree on the sign of the work of separation, and span 20% of r²SCAN's value.", "r²SCAN_form": {"about": "A bond joins atoms within 3.8 Å. An atom is disturbed if its nearest shells, of twelve or more atoms, lie, as a root mean square, over a tenth of the shortest bond from their places in either grain. A hole's radius is the distance from its middle to the nearest nucleus. Counts are for one boundary.", "excess_volume_A3_per_A2": 0.26, "repeat_in_coincidence_cells": 1, "repeat's_area_A2": 44.9, "the_boundary's_plane_is": "no mirror or glide plane", "disturbed_atoms_per_nm2": 31.1, "net_bonds_missing_per_nm2": 8.9, "bonds_cut_in_separation_per_nm2": 57.8, "shortest_distances_A": {"bicrystal": {"Mo–Mo": 2.46}, "bulk": {"Mo–Mo": 2.73}}, "roomiest_hole's_radius_A": {"bicrystal": 2.2, "bulk": 1.76}}, "r²SCAN_sites": {"about": "The 12 most disturbed of the boundary's unlike sites, and then the bulk's.", "columns": ["element", "height_over_the_boundary_A", "in_each_repeat", "bonds", "shortest_bond_A", "mean_bond_A", "voronoi_volume_A3", "bader_charge_e"], "rows": [["Mo", 0.23, 1, 11, 2.46, 2.76, 15.1, -0.19], ["Mo", 0.52, 1, 16, 2.66, 3.15, 19.8, 0.22], ["Mo", 0.29, 1, 14, 2.66, 3.0, 17.1, -0.04], ["Mo", 0.25, 1, 14, 2.73, 2.93, 16.1, 0.01], ["Mo", -1.03, 1, 14, 2.53, 2.95, 15.6, -0.01], ["Mo", -1.2, 1, 13, 2.68, 2.98, 17.5, -0.05], ["Mo", -1.93, 1, 13, 2.46, 2.94, 16.5, -0.03], ["Mo", 1.52, 1, 13, 2.55, 2.86, 15.2, -0.05], ["Mo", -1.1, 1, 13, 2.7, 2.91, 16.1, -0.03], ["Mo", 1.63, 1, 14, 2.7, 2.97, 16.0, -0.04], ["Mo", 1.77, 1, 13, 2.68, 2.94, 16.9, -0.02], ["Mo", 2.39, 1, 13, 2.5, 2.89, 15.9, -0.04], ["Mo", "bulk", null, 14, 2.73, 2.91, 15.6, 0.0]]}, "r²SCAN_other_forms": [{"repeat_in_coincidence_cells": 2, "boundary_energy_J_m2": 2.071, "excess_volume_A3_per_A2": 0.26}, {"repeat_in_coincidence_cells": 2, "boundary_energy_J_m2": 2.086, "excess_volume_A3_per_A2": 0.25}], "r²SCAN_structure": {"about": "The relaxed bicrystal, in Cartesian Å. One boundary lies at z = 13.48, and the other at about 0.", "cell": [[4.456, 0.0, 0.0], [-2.228, 10.087, 0.0], [0.0, 0.0, 26.959]], "atoms": ["Mo 1.11 0.11 0.23", "Mo -1.11 7.45 0.25", "Mo 3.34 4.70 0.29", "Mo 3.34 2.05 0.52", "Mo 1.11 9.39 1.52", "Mo 1.11 6.67 1.63", "Mo 1.11 3.97 1.77", "Mo 1.11 1.36 2.39", "Mo -1.11 8.63 2.78", "Mo -1.11 5.92 2.95", "Mo 3.34 3.27 3.20", "Mo 3.34 0.57 3.73", "Mo 1.11 7.87 4.11", "Mo 1.11 5.19 4.35", "Mo 1.11 2.54 4.69", "Mo -1.11 9.89 5.11", "Mo -1.11 7.15 5.47", "Mo 3.34 4.48 5.74", "Mo 3.34 1.81 6.10", "Mo 1.11 9.15 6.48", "Mo 1.11 6.42 6.85", "Mo 1.11 3.77 7.15", "Mo 1.11 1.05 7.50", "Mo -1.11 8.38 7.88", "Mo -1.11 5.71 8.26", "Mo 3.34 3.05 8.54", "Mo 3.34 0.31 8.86", "Mo 1.11 7.65 9.29", "Mo 1.11 5.01 9.67", "Mo 1.11 2.33 9.89", "Mo -1.11 9.62 10.22", "Mo -1.11 6.92 10.84", "Mo 3.34 4.28 11.07", "Mo 3.34 1.55 11.21", "Mo 1.11 8.81 11.55", "Mo 1.11 6.23 12.28", "Mo 1.11 3.49 12.38", "Mo 1.11 0.73 12.45", "Mo 1.11 9.98 13.71", "Mo 3.34 2.64 13.73", "Mo -1.11 5.39 13.77", "Mo -1.11 8.04 14.00", "Mo 1.11 0.69 15.00", "Mo 1.11 3.42 15.11", "Mo 1.11 6.12 15.25", "Mo 1.11 8.73 15.87", "Mo 3.34 1.46 16.25", "Mo 3.34 4.17 16.43", "Mo -1.11 6.81 16.68", "Mo -1.11 9.51 17.21", "Mo 1.11 2.22 17.59", "Mo 1.11 4.89 17.83", "Mo 1.11 7.54 18.17", "Mo 3.34 0.20 18.59", "Mo 3.34 2.94 18.95", "Mo -1.11 5.61 19.22", "Mo -1.11 8.28 19.58", "Mo 1.11 0.94 19.96", "Mo 1.11 3.66 20.33", "Mo 1.11 6.32 20.63", "Mo 1.11 9.04 20.98", "Mo 3.34 1.70 21.36", "Mo 3.34 4.38 21.74", "Mo -1.11 7.04 22.01", "Mo -1.11 9.78 22.34", "Mo 1.11 2.44 22.77", "Mo 1.11 5.08 23.15", "Mo 1.11 7.76 23.37", "Mo 3.34 0.47 23.70", "Mo 3.34 3.17 24.32", "Mo -1.11 5.81 24.55", "Mo -1.11 8.54 24.69", "Mo 1.11 1.28 25.02", "Mo 1.11 3.86 25.75", "Mo 1.11 6.59 25.85", "Mo 1.11 9.36 25.92"]}, "run_times": ["search for the boundary's low forms, on the learned potential NEP89 (in LAMMPS) and the learned potential PET-MAD, 2 runs: 323 to 423 s each on 16 vCPUs (AMD EPYC).", "r²SCAN relaxation of the bulk, in our DFT code (1 atoms): 12 s on 16 vCPUs (AMD EPYC).", "r²SCAN relaxation of one form of the boundary, with single points of it and of the perfect crystal, in our DFT code, 2 runs (70 to 76 atoms): 364 to 437 s each on 16 vCPUs (AMD EPYC).", "r²SCAN relaxation of one form of the boundary, with single points of it and of the perfect crystal, in our DFT code, 2 runs (146 to 150 atoms): 818 to 829 s each on 32 vCPUs (AMD EPYC).", "r²SCAN single points of the bicrystal and the perfect crystal, in our DFT code (76 atoms): 799 s on 16 vCPUs (AMD EPYC).", "search for the weakest cut, on the learned potential PET-MAD (76 atoms): 75 s on 16 vCPUs (AMD EPYC).", "r²SCAN relaxation and single point of the cleaved cell, in our DFT code (76 atoms): 2,373 s on 16 vCPUs (AMD EPYC).", "PBEsol relaxation of the bulk, in our DFT code (1 atoms): 13 s on 16 vCPUs (AMD EPYC).", "PBEsol single points of the bicrystal and the perfect crystal, in our DFT code (76 atoms): 482 s on 16 vCPUs (AMD EPYC).", "PBEsol single point of the cleaved cell, in our DFT code (76 atoms): 526 s on 16 vCPUs (AMD EPYC).", "RPBE relaxation of the bulk, in our DFT code (1 atoms): 13 s on 16 vCPUs (AMD EPYC).", "RPBE single points of the bicrystal and the perfect crystal, in our DFT code (76 atoms): 423 s on 16 vCPUs (AMD EPYC).", "RPBE single point of the cleaved cell, in our DFT code (76 atoms): 756 s on 16 vCPUs (AMD EPYC).", "r²SCAN single points of the bicrystal and the perfect crystal, in our DFT code, 2 runs (146 to 150 atoms): 2,282 to 2,456 s each on 32 vCPUs (AMD EPYC)."]}